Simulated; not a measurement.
{"formula": "MgGaTiO4", "space_group": "P4_122", "property": "effective masses", "method": {"name": "r²SCAN+U without spin–orbit coupling or phonons, as the bare bands' conductivity masses, averaged over each edge's carriers at 300 K", "program": "The DFT code and BoltzTraP2 26.3.1"}, "notes": ["A carrier's mass is the harmonic mean over directions.", "The distance to the next band is the least at one k-point, among the states within 0.1 eV of the edge.", "The moments are held in their order, which a real crystal may have lost at 300 K. Another order, even of nearly the same energy, can halve or double a heavy mass.", "These masses can depend strongly on the U, and with the same U two codes differed by a quarter in one of our tests. Real carriers in such a crystal may hop as small polarons, which are left out.", "Coordinates of k are in the reciprocal axes of the conventional cell.", "The remaining notes are on the crystal's structure and ground state.", "r²SCAN+U can choose the wrong magnetic order, or give one to a crystal that really has none.", "A U can give moments to a compound with one d electron that really has none, as it does the metal SrVO₃, and VO₂, whose ions really pair."], "caution": "Some of these results are doubtful; see the notes after them.", "values": {"electron_mass_mₑ": 4.8, "electron_masses_by_direction_mₑ": {"in the ab plane": 5.9, "along c": 3.5}, "electron_density_of_states_mass_mₑ": 5.2, "effective_density_of_conduction_states_at_300_K_per_cm3": 3e+20, "conduction_bottom_at": "Γ", "distance_to_the_next_conduction_band_of_its_spin_eV": 0.01, "hole_mass_mₑ": 5.2, "hole_masses_by_direction_mₑ": {"in the ab plane": 12, "along c": 2.4}, "hole_density_of_states_mass_mₑ": 9.6, "effective_density_of_valence_states_at_300_K_per_cm3": 7.4e+20, "valence_top_at": "near k = (0.5, 0.2, 0)", "distance_to_the_next_valence_band_of_its_spin_eV": 0.05}, "structure": {"cell": {"a": 5.931, "c": 8.414}, "sites": [["Mg", "4a", 0, 0.2449, 0], ["Ga", "4c", 0.2478, 0.2478, 0.375], ["Ti", "4b", 0.5, 0.2456, 0], ["O", "8d", 0.0091, 0.2544, 0.7528], ["O", "8d", 0.2543, 0.4941, 0.9954]], "relaxed_in": "r²SCAN+U (U = 1.4 eV on Ti)", "starting_structure": "a calculated one from the Open Quantum Materials Database"}, "ground_state": {"method": "r²SCAN+U", "program": "dft", "energy_above_hull_meV_per_atom": 30, "magnetic_order": "antiferromagnetic"}, "notes_on_the_results": {"notes": ["The valence band comes within 0.02 eV of its top at a point near k = (0.48, 0.2, 0) too."], "on_the_method": {"known_error": "We have no test on magnets or on bands as narrow as its electrons' and holes', whose masses depend strongly on the functional and the U, and whose real carriers often hop as small polarons."}}, "run_times": {"this_property": ["r²SCAN+U single point with band energies, 6 runs (28 atoms, 150 k-points, spin-polarised): from 27 s (bands at 1 k-point) to 2.8 min (bands at 320 k-points) on 16 vCPUs (AMD EPYC), summing to 11 min.", "BoltzTraP2, band interpolation and Boltzmann transport (28 atoms, 14 bands, 545 irreducible k-points): 8 s on 4 vCPUs (AMD EPYC).", "Together these used 3.0 vCPU-hours."]}}